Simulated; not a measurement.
{"formula": "BaSrTeSe", "space_group": "R3m", "property": "relaxed structure and formation energy", "method": {"name": "r²SCAN+rVV10", "program": "dft"}, "notes": ["A learned potential took the relaxation's first steps, and DFT finished it. No distortion of lower symmetry was looked for, except any that an order of spins or orbitals brings, so the crystal may be unstable against one.", "The values with spin–orbit coupling rest on a further run, with no atom moved. All the others leave it out.", "The hull is built from a list of measured and predicted phases of these elements, in the same method. Most of those were relaxed by a learned potential and then loosely by DFT, which in a few left the potential's cell as it was.", "Our list of phases has no other structure of this formula, so none was compared.", "The gap in r²SCAN+rVV10 is typically 20 to 30% too narrow, by our tests.", "With spin–orbit coupling a gap in r²SCAN+rVV10 is usually too narrow, so it needn't be nearer the real one than the gap without."], "values": {"formation_energy_eV_per_atom": -2.211, "energy_above_hull_meV_per_atom": 39, "cohesive_energy_eV_per_atom": 4.56, "band_gap_eV": 2.01, "gap_is_direct": false, "least_direct_gap_eV": 2.5, "density_g_per_cm3": 4.91, "volume_Å3_per_atom": 36.47, "magnetic_order": "none", "formation_energy_with_spin_orbit_eV_per_atom": -2.207, "band_gap_with_spin_orbit_eV": 1.77, "least_direct_gap_with_spin_orbit_eV": 2.34, "dimensions_of_bonding": 3, "is_polar": true, "nearest_neighbours_Å": {"Sr–Se": 3.2, "Ba–Se": 3.3, "Sr–Te": 3.32}, "neighbours": {"Ba": "3 Se at 3.30 Å and 3 Te at 3.45 Å [BaSe₃Te₃ octahedron, angles 85 to 92°]", "Sr": "3 Se at 3.20 Å and 3 Te at 3.32 Å [SrSe₃Te₃ octahedron]", "Te": "3 Sr at 3.32 Å and 3 Ba at 3.45 Å", "Se": "3 Sr at 3.20 Å and 3 Ba at 3.30 Å"}, "lowest_mixture_of_other_formulas": [{"formula": "BaTe", "space_group": "Fm-3m", "share_of_atoms": 0.5, "formation_energy_eV_per_atom": -2.114, "structure_is_from": "the Materials Project"}, {"formula": "SrSe", "space_group": "Fm-3m", "share_of_atoms": 0.5, "formation_energy_eV_per_atom": -2.388, "structure_is_from": "the Materials Project"}], "energy_above_that_mixture_meV_per_atom": 39}, "structure": {"cell": {"a": 4.682, "c": 23.055}, "sites": [["Ba", "3a", 0, 0, 0], ["Sr", "3a", 0, 0, 0.49], ["Te", "3a", 0, 0, 0.2403], ["Se", "3a", 0, 0, 0.749]], "relaxed_in": "r²SCAN+rVV10", "before_relaxation": {"source": "a calculated one from the Alexandria database", "space_group": "R3m", "cell": {"a": 4.727, "c": 23.287}, "sites": [["Ba", "3a", 0, 0, 0], ["Sr", "3a", 0, 0, 0.4903], ["Te", "3a", 0, 0, 0.2403], ["Se", "3a", 0, 0, 0.7492]]}}, "notes_on_the_results": {"notes": ["Through its 3 Te and 3 Se, Ba shares edges with 6 Ba and 6 Sr, and corners with 6 Sr. Through its 3 Te and 3 Se, Sr shares edges with 6 Ba and 6 Sr, and corners with 6 Ba.", "The formation energy is relative to bcc Ba, fcc Sr (ferromagnetic in r²SCAN+rVV10, unlike the real metal; the moments lower that metal by about 8 meV per Sr atom), trigonal Te and trigonal Se.", "No moments survive from a start with parallel spins.", "The band gap is indirect, from Γ to the zone-boundary point k = (0, 0.5, 1). The least direct gap lies at the zone-boundary point k = (0, 0.5, 1). Here k is in the reciprocal axes of the conventional cell."], "on_the_method": {"known_error": "On compounds with a large volume per atom in our tests, it missed measured formation enthalpies by 0.06 eV per atom and volumes by 1.7% on average. Its competing phases and elements may have used any of our builds. Put on one zero, their energies agreed within 0.13 meV per atom in nine of ten, but about one magnetic run in fifty ended in another state."}}, "run_times": {"relaxation_and_ground_state": ["The learned potential PET-MAD, first guess at the structure, which DFT may not use (4 atoms): 16 s on 4 vCPUs (AMD EPYC).", "r²SCAN+rVV10 single point, 2 runs (4 atoms): 6 s (49 k-points) and 8 s (64 k-points, spin-polarised) on 4 vCPUs (AMD EPYC).", "r²SCAN+rVV10 relaxation, 2 runs (4 atoms): 11 s (64 k-points, 6 steps) and 11 s (256 k-points, 2 steps) on 4 vCPUs (AMD EPYC).", "r²SCAN+rVV10 single point with band energies, 2 runs (4 atoms, 64 k-points): 7 s (bands at 9 k-points) and 8 s (bands at 48 k-points) on 4 vCPUs (AMD EPYC).", "r²SCAN+rVV10+SOC single point with band energies (4 atoms, 49 k-points, bands at 9 k-points): 10 s on 4 vCPUs (AMD EPYC).", "r²SCAN+rVV10+SOC single point with band energies (4 atoms, 49 k-points, with a search for the band edges over many further k-points): 9 s on 16 vCPUs (AMD EPYC).", "Together these used 7.5 vCPU-minutes."]}}